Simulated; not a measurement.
{"formula": "Zr5C4N", "space_group": "R-3m", "property": "surface energy and work function", "of": {"face": "(0 0 0 1)", "termination": "half a plane of N, with Zr at 1.38 Å beneath it as cut"}, "method": {"name": "r²SCAN on a slab", "program": "dft", "known_error": "In our r²SCAN tests, work functions were 0.2 eV too low on average and up to 0.7 (37 faces of 16 crystals), and five elements' mean surface energies within 21% of measurement; compounds' are untested."}, "notes": ["The surface stress is rough: in our test on one face of a metal, it went from 0.8 to 1.9 N/m with the mesh and the thickness.", "The cut leaves half of one plane on each side, and a face that ends in a whole plane can have very different values.", "The cut breaks 31.4 Zr–N (2.36 Å) and 31.4 Zr–Zr (3.36 Å) bonds per nm², for the two new faces together.", "The slab is bare and stoichiometric. A learned potential (PET-OMat) chose its cut and starting positions, from which r²SCAN relaxed it. A reconstruction may have been missed, and no other thickness was tried."], "structure": {"cell": {"a": 3.319, "c": 40.554}, "sites": [["Zr", "3a", 0, 0, 0], ["Zr", "6c", 0, 0, 0.2007], ["Zr", "6c", 0, 0, 0.3996], ["C", "6c", 0, 0, 0.1017], ["C", "6c", 0, 0, 0.2995], ["N", "3b", 0, 0, 0.5]], "relaxed_in": "r²SCAN", "starting_structure": "a calculated one, made by putting other elements into a structure from the Materials Project or the Crystallography Open Database and relaxing it with the learned potential PET-OMat", "slab": {"atoms": 20, "thickness_A": 13.5, "surface_cell": {"a": 3.32, "b": 5.75, "gamma": 90.0}}}, "values": {"surface_energy_J_per_m2": 2.82, "work_function_eV": 4.71, "tensile_surface_stress_averaged_over_directions_N_per_m": -2.7, "outer_atoms_move_out_from_slab_middle_A": {"N": -0.36}}, "ground_state": {"method": "r²SCAN", "program": "dft", "energy_above_hull_meV_per_atom": 10, "magnetic_order": "none"}, "notes_on_the_results": {"notes": ["The remaining notes are on the crystal's structure and ground state.", "Another structure of this formula, one from Alexandria in space group Immm, lies 10 meV per atom below the crystal."]}, "run_times": {"this_property": ["The learned potential PET-OMat, first guess at the structure, which DFT may not use (10 atoms): 9 s on 4 vCPUs (Intel Xeon).", "The learned potential PET-OMat, screening and relaxations of candidate slabs, 3 runs (at most 112 atoms): from 26 s (1 face) to 2.0 min (14 faces) on 16 vCPUs (AMD EPYC), summing to 3.9 min.", "r²SCAN relaxation in a fixed cell, 6 runs (cell with vacuum): from 19 s (20 atoms, 77 k-points, 5 steps) to 3.6 min (80 atoms, 18 k-points, 6 steps) on 16 vCPUs (AMD EPYC), summing to 11 min.", "r²SCAN single point, 2 runs: 2.8 min (10 atoms, 1,904 k-points) and 3.7 min (50 atoms, 68 k-points, cell with vacuum) on 4 vCPUs (Intel Xeon).", "r²SCAN single point, 8 runs: from 21 s (20 atoms, 170 k-points, cell with vacuum) to 3.3 min (80 atoms, 36 k-points, cell with vacuum) on 16 vCPUs (AMD EPYC), summing to 12 min.", "Together these used 7.7 vCPU-hours.", "These runs were for 6 cuts of its faces together."]}}